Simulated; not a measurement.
{"formula": "BaMgPtGa2", "space_group": "Imm2", "property": "Bader charges", "method": {"name": "r²SCAN, with Bader's analysis of the density", "program": "our DFT code", "known_error": "In our tests on over 100 crystals, our DFT code's and VASP's mean charges of an element differed by 0.01 e in the median, and by about 0.3 e at most, in perchlorates, where our DFT code's match a calculation with all the electrons."}, "notes": ["Sites are numbered by element in the order of the structure's list, and are given only where an element's atoms differ by 0.05 e or more.", "A Bader charge is not an oxidation state: in a salt it's usually smaller, and in an alloy it also counts how the atoms share the space.", "Our own script averages the atoms' charges, and gives any maximum of the density on a bond between two like atoms of a non-metal or metalloid to those atoms.", "Electrons between the atoms, as in an electride, count as an atom's unless the density has a maximum there.", "The values leave out spin–orbit coupling."], "structure": {"cell": {"a": 4.571, "b": 4.534, "c": 10.968}, "sites": [["Ba", "2a", 0, 0, 0], ["Mg", "2b", 0, 0.5, 0.2514], ["Pt", "2a", 0, 0, 0.3763], ["Ga", "2a", 0, 0, 0.6078], ["Ga", "2b", 0, 0.5, 0.7552]], "relaxed_in": "r²SCAN", "starting_structure": "a calculated one from the Alexandria database"}, "values": {"mean_charges_e": {"Ba": 1.23, "Mg": 1.47, "Pt": -1.77, "Ga": -0.46}, "charges_of_unlike_sites_e": {"Ga1": -0.83, "Ga2": -0.1}, "mean_basin_volumes_Å3": {"Ba": 26.0, "Mg": 7.5, "Pt": 32.5, "Ga": 23.9}}, "ground_state": {"method": "r²SCAN", "program": "our DFT code", "energy_above_hull_meV_per_atom": 77, "magnetic_order": "none"}, "run_times": {"this_property": ["Our DFT code, r²SCAN single point with Bader charges (5 atoms, 864 k-points): 23 s on 4 vCPUs (AMD EPYC)."]}}